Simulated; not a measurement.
{"formula": "Ti4Cr2Ga3C3", "space_group": "C2/c", "property": "Bader charges", "method": {"name": "r²SCAN, with Bader's analysis of the density", "program": "our DFT code", "known_error": "In our tests on over 100 crystals, our DFT code's and VASP's mean charges of an element differed by 0.01 e in the median, and by about 0.3 e at most, in perchlorates, where our DFT code's match a calculation with all the electrons."}, "notes": ["A Bader charge is not an oxidation state: in a salt it's usually smaller, and in an alloy it also counts how the atoms share the space.", "Our own script averages the atoms' charges, and gives any maximum of the density on a bond between two like atoms of a non-metal or metalloid to those atoms.", "Electrons between the atoms, as in an electride, count as an atom's unless the density has a maximum there.", "The remaining notes are on the crystal's structure and ground state.", "r²SCAN puts the magnetic metals Cr, Fe and Co too low in energy beside many of their compounds, so one that has been made can seem unstable, most of all where that element is among its competing phases.", "r²SCAN can give a metal moments that are too large, or that the real one lacks, and can choose the wrong order."], "structure": {"cell": {"a": 9.009, "b": 5.205, "c": 13.335, "beta": 103.03}, "sites": [["Ti", "8f", 0.1136, 0.081, 0.0902], ["Ti", "8f", 0.2187, 0.0846, 0.4098], ["Cr", "8f", 0.058, 0.4152, 0.9194], ["Ga", "4e", 0, 0.8877, 0.25], ["Ga", "8f", 0.1523, 0.4311, 0.2493], ["C", "4c", 0.25, 0.25, 0], ["C", "8f", 0.0824, 0.2527, 0.5]], "relaxed_in": "r²SCAN", "starting_structure": "a calculated one from the Open Quantum Materials Database"}, "values": {"mean_charges_e": {"Ti": 1.52, "Cr": 0.92, "Ga": -0.78, "C": -1.86}, "mean_basin_volumes_Å3": {"Ti": 9.4, "Cr": 10.4, "Ga": 19.6, "C": 11.7}}, "ground_state": {"method": "r²SCAN", "program": "our DFT code", "energy_above_hull_meV_per_atom": 56, "magnetic_order": "antiferromagnetic"}, "run_times": {"this_property": ["Our DFT code, r²SCAN single point with Bader charges (24 atoms, 297 k-points, spin-polarised): 4.0 min on 16 vCPUs (AMD EPYC)."]}}